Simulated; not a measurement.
{"formula": "NpBr3", "space_group": "P6_3/m", "property": "phonon spectrum", "method": {"name": "harmonic phonons by finite displacements in r²SCAN+rVV10", "program": "The DFT code for the forces and phonopy 4.13 for the interpolation, with our own scripts for the force constants and sums", "known_error": "In our tests of r²SCAN on magnetic insulators, mostly with a U, the highest optical frequency at Γ, without any longitudinal shift, was typically 1% from the measured one and at worst 35% (17 crystals), and the entropy, which lacks the spins' part, up to 22% too low (4)."}, "notes": ["The force constants are from frozen waves at 4 distinct wavevectors, on a superlattice that is at least 8 Å across.", "Its magnetic state has less symmetry than its space group, as has any distortion that comes with it, which can split modes, and where it makes two kinds of one named point, the softer is listed.", "The LO–TO splitting is from Born charges and ε∞ found by perturbation theory with PBEsol+U, on the crystal as relaxed in PBEsol+U, with a U of 4 eV on Np, so the longitudinal modes and the highest frequency are less sure than the rest.", "On a superlattice under 10 Å across the displacements may be off by 5% or more, since it has few of the long waves on which they rest.", "The sums over the modes are given whether or not the crystal survives to each temperature, and leave out anharmonicity, thermal expansion and the spins' part.", "An instability between the calculated wavevectors could be missed, as could a weak one to a uniform strain.", "The Debye temperature is that of a Debye spectrum with the same mean frequency, and can lie far from the usual one, which rests on the sound waves.", "The dispersion's lines are in the reciprocal axes of the conventional cell, and run from Γ up to the wave that doubles the primitive cell. A point with * is interpolated, which is least sure for the lowest branches, and can make a real mode imaginary. At ζ = 0 the longitudinal modes have their shift for that direction. On a superlattice under 10 Å across, a low mode with * can be off by half or more, as one was in our test of HfVGe. The moments make some equivalent directions unlike. Each line is only one of those, and its indices don't say which.", "The vibrations are calculated without spin–orbit coupling, which can shift them with such heavy atoms.", "We haven't tested the vibrations of any compound of Np, Pu, Am or Cm against measurement.", "The remaining notes are on the crystal's structure and ground state.", "A partly filled 5f shell has several states in r²SCAN, and a calculation can end in one that is up to 0.1 eV per atom above the lowest, with another gap and another ranking of the magnetic orders.", "The ground state's moments on neptunium are the spins alone, without the orbital moments that spin–orbit coupling brings. The real moments on neptunium, and their order, may be quite different, or they may vanish.", "r²SCAN puts the filled 5f levels of neptunium too high and the empty ones too low, so the real gap may be much wider than r²SCAN's, as it was by 1.5 to 2 eV in our tests of three dioxides.", "With spin–orbit coupling a gap in r²SCAN+rVV10 is usually too narrow, so it needn't be nearer the real one than the gap without.", "r²SCAN+rVV10 can choose the wrong magnetic order, or give one to a crystal that really has none."], "caution": "The crystal's structure or ground state is in some doubt; see the notes after the results.", "values": {"has_imaginary_modes": false, "highest_frequency_cm-1": 166, "optical_frequencies_at_gamma_cm-1": [63, 69, 69, 78, 105, 105, 108, 112, 112, 115, 119, 119, 127, 127, 132, 132, 137, 140, 140, 147, 166], "frequencies_at_zone_boundary_cm-1": {"M": [24, 41, 53, 55, 57, 65, 88, 93, 100, 101, 103, 109, 112, 123, 128, 132, 133, 135, 137, 142, 144, 147, 163, 165], "L": [47, 47, 54, 54, 76, 77, 83, 84, 88, 92, 104, 105, 118, 118, 123, 125, 129, 130, 142, 142, 147, 149, 158, 161], "A": [54, 54, 55, 55, 79, 83, 86, 86, 92, 92, 109, 109, 111, 111, 113, 115, 121, 125, 149, 149, 152, 152, 153, 161]}, "dispersion_cm-1": {"(ζ, 0, 0)": {"ζ = 0": [0, 0, 0, 64, 69, 69, 78, 105, 108, 112, 113, 115, 119, 119, 125, 127, 127, 132, 137, 140, 140, 147, 154, 166], "ζ = 1/8*": [9, 13, 17, 63, 66, 69, 81, 104, 107, 110, 111, 113, 119, 120, 124, 126, 130, 133, 137, 140, 142, 147, 155, 166], "ζ = 1/4*": [17, 25, 34, 61, 61, 69, 85, 101, 104, 105, 107, 110, 116, 122, 126, 128, 133, 134, 136, 140, 145, 146, 158, 166], "ζ = 3/8*": [22, 36, 47, 57, 59, 67, 87, 97, 101, 103, 104, 109, 113, 123, 127, 131, 132, 135, 137, 141, 145, 147, 161, 166], "ζ = 1/2": [24, 41, 53, 55, 57, 65, 88, 93, 100, 101, 103, 109, 112, 123, 128, 132, 133, 135, 137, 142, 144, 147, 163, 165]}, "(ζ, ζ, 0)": {"ζ = 0": [0, 0, 0, 64, 69, 69, 78, 105, 108, 112, 113, 115, 119, 119, 125, 127, 127, 132, 137, 140, 140, 147, 154, 166], "ζ = 1/6*": [22, 29, 36, 60, 60, 68, 86, 101, 103, 104, 108, 108, 114, 123, 126, 128, 132, 135, 137, 140, 145, 148, 157, 166], "ζ = 1/4*": [34, 40, 44, 55, 57, 67, 89, 98, 99, 101, 106, 107, 109, 125, 129, 129, 131, 135, 138, 141, 145, 153, 159, 164], "ζ = 1/3*": [44, 47, 47, 48, 48, 69, 95, 95, 95, 100, 106, 106, 106, 126, 126, 132, 133, 133, 140, 140, 146, 156, 160, 160], "ζ = 1/2": [24, 41, 53, 55, 57, 65, 88, 93, 100, 101, 103, 109, 112, 123, 128, 132, 133, 135, 137, 142, 144, 147, 163, 165]}, "(0, 0, ζ)": {"ζ = 0": [0, 0, 0, 64, 69, 69, 78, 105, 105, 113, 113, 115, 119, 119, 127, 127, 132, 132, 137, 140, 140, 147, 158, 166], "ζ = 1/8*": [19, 19, 30, 64, 68, 68, 85, 101, 101, 106, 106, 114, 119, 119, 124, 124, 134, 137, 137, 142, 142, 145, 158, 165], "ζ = 1/4*": [36, 36, 56, 66, 66, 68, 93, 93, 98, 98, 99, 114, 114, 114, 122, 122, 127, 139, 143, 143, 147, 147, 157, 164], "ζ = 3/8*": [47, 47, 61, 61, 74, 77, 87, 87, 93, 93, 109, 109, 109, 114, 116, 116, 121, 131, 148, 148, 150, 150, 155, 162], "ζ = 1/2": [54, 54, 55, 55, 79, 83, 86, 86, 92, 92, 109, 109, 111, 111, 113, 115, 121, 125, 149, 149, 152, 152, 153, 161]}}, "density_of_states": {"bin_width_cm-1": 10, "percent_of_modes": [0, 0, 1, 3, 4, 6, 5, 5, 7, 7, 11, 9, 11, 9, 10, 8, 4]}, "mean_frequency_cm-1": 106, "mean_frequency_by_element_cm-1": {"Np": 79, "Br": 116}, "debye_temperature_of_the_mean_frequency_K": 204, "widest_gap_cm-1": 0, "zero_point_energy_meV_per_atom": 19.8, "vibrational_free_energy_meV_per_atom": {"50 K": 19, "100 K": 12, "200 K": -17, "298 K": -57, "600 K": -224, "1000 K": -506}, "vibrational_entropy_J_per_K_mol_atoms": {"50 K": 7.2, "100 K": 18.8, "200 K": 34.3, "298 K": 43.9, "600 K": 61.1, "1000 K": 73.8}, "isochoric_heat_capacity_J_per_K_mol_atoms": {"50 K": 12.4, "100 K": 20.3, "200 K": 23.6, "298 K": 24.3, "600 K": 24.8, "1000 K": 24.9}, "isochoric_specific_heat_at_298_K_J_per_g_K": 0.204, "mean_on_site_force_constant_N_per_m": {"Np": 104, "Br": 68}, "rms_displacement_along_one_axis_at_298_K_Å": {"Np": 0.102, "Br": 0.11}, "rms_displacement_along_one_axis_at_0_K_Å": {"Np": 0.034, "Br": 0.046}, "rms_displacement_by_axis_at_298_K_Å": {"Np": {"c": 0.09, "perpendicular to c": 0.107}, "Br": {"c": 0.109, "perpendicular to c": 0.111}}}, "structure": {"cell": {"a": 7.901, "c": 4.406}, "sites": [["Np", "2c", "1/3", "2/3", 0.25], ["Br", "6h", 0.3845, 0.0852, 0.25]], "relaxed_in": "r²SCAN+rVV10", "starting_structure": "a measured one from the Crystallography Open Database"}, "ground_state": {"method": "r²SCAN+rVV10", "program": "dft", "energy_above_hull_meV_per_atom": 0, "magnetic_order": "antiferromagnetic", "kind_of_order_is_decided_in_this_method": false}, "notes_on_the_results": {"notes": ["The optical frequencies at Γ are without the shift of the longitudinal modes, which takes none above the highest.", "The zone's boundary is listed only where a wave doubles the cell. The softest mode there has 54% of its kinetic energy on Np and 46% on Br, and moves the atoms mostly perpendicular to c.", "The spectrum has no gap wider than 6 cm⁻¹.", "The forces are those of its calculated antiferromagnetic order at 0 K.", "The remaining notes are on the crystal's structure and ground state.", "In its magnetic order, a distortion shifts atoms by up to 0.04 Å, which is averaged out in the structure that is given.", "Its orders lie further apart than couplings of spins could put them, mostly by their fillings of the 5f orbitals, so the order is in doubt."]}, "run_times": {"this_property": ["r²SCAN+rVV10 single point, 37 runs (spin-polarised): from 1.9 min (16 atoms, 4×4×4 k-mesh) to 24 min (32 atoms, 32 k-points) on 16 vCPUs (AMD EPYC), summing to 8.3 h.", "PBEsol+U single point, 4 runs (16 atoms, spin-polarised): from 10 s (12 k-points, light settings) to 32 s (18 k-points) on 4 vCPUs (AMD EPYC), summing to 73 s.", "PBEsol+U single point, 2 runs (16 atoms, spin-polarised): 21 s (96 k-points) and 46 s (18 k-points) on 16 vCPUs (AMD EPYC).", "PBEsol+U search for the lowest filling of the orbitals, 2 runs (16 atoms, 9 k-points, spin-polarised, light settings): 9 to 79 s each on 4 vCPUs (AMD EPYC).", "PBEsol+U relaxation (16 atoms, 18 k-points, spin-polarised, 5 steps): 33 s on 16 vCPUs (AMD EPYC).", "PBEsol+U single point with band energies, 2 runs (16 atoms, 96 k-points, spin-polarised): 22 s (bands at 35 k-points) and 27 s (bands at 55 k-points) on 16 vCPUs (AMD EPYC).", "PBEsol+U DFPT permittivity and Born charges with their ground state (16 atoms, 18 k-points, 144-point k-mesh for the field's response in a reduced basis, spin-polarised): 4.8 min on 16 vCPUs (AMD EPYC).", "phonopy, phonon spectrum and thermal properties from given force constants (8 atoms): 3 s on 4 vCPUs (Intel Xeon).", "phonopy, phonon density of states from given force constants (8 atoms): 2 s on 4 vCPUs (Intel Xeon).", "phonopy, phonon dispersion from given force constants (8 atoms): 2 s on 4 vCPUs (Intel Xeon).", "Together these used 135 vCPU-hours."]}}